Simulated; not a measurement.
{"formula": "MgCr2O4", "space_group": "Fd-3m", "property": "lattice thermal conductivity", "of": {"temperature_K": 300}, "method": {"name": "the phonons' Boltzmann equation with three-phonon, four-phonon and isotope scattering but none by spins, and wave-like tunnelling between branches, on forces from r²SCAN+U", "program": "The DFT code, phono3py 4.13 and FourPhonon 1.3, with our own scripts for the force constants", "known_error": "In our test of r²SCAN near 300 K on 44 crystals that are bonded in three dimensions, it lay typically 13% above single crystals' measured values and 50% above polycrystals', and one in ten was off by a factor of 2. None of those was a metal or a magnet, or held hydrogen."}, "notes": ["The crystal is taken as perfectly ordered, and any mixing of its elements on one kind of site, as in a solid solution, would usually lower the conductivity, and greatly if their masses differ widely.", "The conductivity is a mean over directions, for the perfect lattice as it is at 0 K, whether or not that survives to this temperature.", "The force constants were fitted to the forces in 22 randomly displaced supercells, with Born charges found by perturbation theory with PBEsol+U, on the crystal as relaxed in that, with a U of 2.8 eV on Cr.", "The strongest bonds set the cubic forces' share, which says little of a loosely held atom.", "The carriers' medians are weighted by the heat that each mode carries, and that of the free path needn't be the product of the other two. These medians follow whichever modes still carry the heat, so more scattering can raise them.", "Branches are counted from the lowest at each wavevector.", "The phonons' mesh has 729 wavevectors, and a listed mode's share of the heat is that of all its equivalent wavevectors together. The modes nearest Γ also stand for the longer waves that the mesh misses, so their shares, and those of the lowest frequencies, depend on the mesh.", "Tunnelling between branches is in the conductivity, and is left out of the shares of the heat and of the medians.", "The grains' walls are taken to scatter every phonon.", "The heat capacity and the diffusivity too are the vibrations' alone.", "Wavevectors q are in the reciprocal axes of the conventional cell.", "The remaining notes are on the crystal's structure and ground state.", "In our tests on oxides, the gap in r²SCAN with a U missed measured ones by 0.5 eV on average, and was about as often too wide as too narrow.", "r²SCAN+U can choose the wrong magnetic order, or give one to a crystal that really has none."], "caution": "The crystal's structure or ground state is in some doubt; see the notes after the results.", "values": {"conductivity_W_per_m_K": 59, "isotopically_pure_conductivity_W_per_m_K": 60, "conductivity_in_100_nm_grains_W_per_m_K": 21, "frequency_below_which_heat_is_carried_in_100_nm_grains_cm-1": {"50%": 139, "90%": 313}, "percent_of_heat_by_the_lowest_three_branches_in_100_nm_grains": 69, "lattice_thermal_diffusivity_mm2_per_s": 21, "isochoric_heat_capacity_MJ_per_m3_K": 2.83, "heat_carriers": {"median_free_path_nm": 250, "median_speed_km_per_s": 4.4, "median_lifetime_ps": 42, "percent_of_heat_capacity_that_carries_half_the_heat": 0.87}, "frequency_below_which_heat_is_carried_cm-1": {"50%": 91, "90%": 213}, "percent_of_heat_by_frequency_cm-1": {"0 to 50": 17, "50 to 100": 36, "100 to 150": 26, "150 to 200": 10, "200 to 250": 5, "250 to 300": 2, "over 300": 4}, "percent_of_heat_by_branch": {"1": 25, "2": 37, "3": 26, "4": 1, "5": 2, "6": 2, "7 to 42": 8}, "modes_that_carry_the_most_heat": [{"branch": 3, "at": "q = (1/9, 1/9, 1/9)", "equivalent_wavevectors": 8, "frequency_cm-1": 65, "speed_km_per_s": 8.4, "lifetime_ps": 140, "percent_of_heat": 9.7}, {"branch": 1, "at": "q = (2/9, 0, 0)", "equivalent_wavevectors": 6, "frequency_cm-1": 41, "speed_km_per_s": 4.6, "lifetime_ps": 280, "percent_of_heat": 4.2}, {"branch": 2, "at": "q = (2/9, 0, 0)", "equivalent_wavevectors": 6, "frequency_cm-1": 41, "speed_km_per_s": 4.6, "lifetime_ps": 280, "percent_of_heat": 4.2}, {"branch": 2, "at": "q = (1/3, 1/9, 1/9)", "equivalent_wavevectors": 24, "frequency_cm-1": 65, "speed_km_per_s": 4.4, "lifetime_ps": 100, "percent_of_heat": 4.1}, {"branch": 2, "at": "q = (1/9, 1/9, 1/9)", "equivalent_wavevectors": 8, "frequency_cm-1": 30, "speed_km_per_s": 3.9, "lifetime_ps": 270, "percent_of_heat": 4.1}, {"branch": 1, "at": "q = (1/9, 1/9, 1/9)", "equivalent_wavevectors": 8, "frequency_cm-1": 30, "speed_km_per_s": 3.9, "lifetime_ps": 270, "percent_of_heat": 4.1}, {"branch": 2, "at": "q = (2/9, 2/9, 0)", "equivalent_wavevectors": 12, "frequency_cm-1": 59, "speed_km_per_s": 4.7, "lifetime_ps": 160, "percent_of_heat": 4.0}, {"branch": 3, "at": "q = (1/3, 1/9, 1/9)", "equivalent_wavevectors": 24, "frequency_cm-1": 117, "speed_km_per_s": 7.7, "lifetime_ps": 29, "percent_of_heat": 3.5}], "heat_capacity_weighted_anharmonic_linewidth_percent_of_frequency": 0.43, "cubic_forces_at_classical_thermal_displacements_percent_of_harmonic": 14, "four_phonon_percent_of_heat_carrying_phonons_scattering": 4, "tunnelling_percent_of_conductivity": 1}, "structure": {"origin_choice": 2, "cell": {"a": 8.346}, "sites": [["Mg", "8a", 0.125, 0.125, 0.125], ["Cr", "16d", 0.5, 0.5, 0.5], ["O", "32e", 0.261, 0.261, 0.261]], "relaxed_in": "r²SCAN+U (U = 1 eV on Cr)", "starting_structure": "a measured one from the Crystallography Open Database"}, "ground_state": {"method": "r²SCAN+U", "program": "dft", "energy_above_hull_meV_per_atom": 0, "magnetic_order": "antiferromagnetic"}, "notes_on_the_results": {"notes": ["The forces are those of the antiferromagnetic state that was calculated, at 0 K. Its spins then have less symmetry than the crystal, so the fit averages the force constants over their domains, and misses the harmonic forces by 5.0%. Heat that the spins carry is left out, and so is their scattering of phonons. That scattering would lower the lattice's part, above all where the spins are disordered. In our test at 300 K, MnF₂, MnO and MnTe, and NiO and Fe₂O₃ with a U, came out at 0.7 to 1.4 times their measured conductivities, but Cr₂O₃ at 3.4 times.", "The conductivity would be 4% higher without four-phonon scattering, and unchanged in the relaxation-time approximation.", "Our own correction for the longest sound waves, which phono3py's mesh samples poorly, gives 14% of the conductivity.", "Tunnelling isn't calculated again for the mean values without four-phonon scattering, with one isotope of each element and in grains, but is held at 0.75 W/(m K).", "By the fitted force constants, the lowest optical mode at Γ is 207 cm⁻¹, with 79% of its kinetic energy on Cr and 21% on O; and the lowest mode of the waves that double the cell, at L, is 117 cm⁻¹, moving the atoms mostly across the wavevector, with 60% of its kinetic energy on Cr and 33% on O.", "A separate calculation of its harmonic spectrum, by frozen waves, found no imaginary mode at its own wavevectors.", "The remaining notes are on the crystal's structure and ground state.", "In its magnetic order, a distortion strains the crystal by up to 0.3% and shifts atoms by up to 0.01 Å, which is averaged out in the structure that is given."]}, "run_times": {"this_property": ["Drawing of randomly displaced supercells: 2 s on 4 vCPUs (AMD EPYC).", "r²SCAN+U single point, 26 runs (spin-polarised): from 17 s (84 atoms, 4 k-points) to 2.5 min (140 atoms, 6 k-points) on 16 vCPUs (AMD EPYC), summing to 21 min.", "PBEsol+U single point (28 atoms, 36 k-points, spin-polarised): 15 s on 4 vCPUs (Intel Xeon 6975P-C).", "PBEsol+U single point (28 atoms, 150 k-points, spin-polarised): 3 s on one H100 GPU.", "PBEsol+U relaxation (28 atoms, 36 k-points, spin-polarised, 5 steps): 27 s on 4 vCPUs (Intel Xeon 6975P-C).", "PBEsol+U single point with band energies, 3 runs (28 atoms, 150 k-points, spin-polarised): from 42 s (bands at 34 k-points) to 3.3 min (bands at 65 k-points) on 4 vCPUs, summing to 5.0 min.", "PBEsol+U DFPT permittivity and Born charges with their ground state (28 atoms, 64 k-points, spin-polarised): 11 min on 16 vCPUs (Intel Xeon).", "phono3py and FourPhonon, phonon Boltzmann transport with three-phonon scattering and randomly sampled four-phonon processes, after a fit of force constants to given forces (14 atoms, 729 three-phonon q-points): 1.8 min on 16 vCPUs (AMD EPYC).", "Together these used 9.3 vCPU-hours and 3 s of an H100."]}}